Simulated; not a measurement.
{"formula": "AgGe2As3", "space_group": "Cc", "property": "Seebeck coefficient against doping and temperature", "of": {"carriers": "electrons"}, "method": {"name": "Boltzmann equation at a constant relaxation time, on r²SCAN's bands with spin–orbit coupling", "program": "The DFT code and BoltzTraP2 26.3.1", "known_error": "In our tests on six undoped semimetals at 300 K, it had the wrong sign in four, and missed the measured coefficients by 9 to 177 μV/K. In later tests with the DFT code on ScAs and WSi₂, whose bands overlap by over 1 eV, it had the right signs, and missed their small coefficients by up to 7 μV/K. Our only test on a doped crystal whose bands overlap by over 0.1 eV in r²SCAN was Cu₃SbSe₄, which is really a semiconductor, and there it missed measured coefficients by up to 340 μV/K."}, "notes": ["BoltzTraP2 interpolated the bands from 780 k-points that symmetry leaves distinct, and misses further points near the edges by about 5 meV.", "Each mass is that of one parabolic band with as many electrons and the same conductivity or Seebeck coefficient. Those are of the electrons alone, and count the undoped crystal's own among them.", "The values without an axis are for grains of all orientations side by side. In so low a symmetry the axes are the conductivity's principal ones, which are found anew at each doping and temperature.", "While one sign of carrier conducts, the coefficient depends on how the relaxation time changes with energy, and not on its length. The second set of values has scattering in proportion to the density of states, which in doped crystals missed measurements by more, nearly always falling short, and sometimes had the wrong sign. Among undoped semimetals it had the measured sign in CoSi, NbP, NbAs, TaAs and ScAs, but on r²SCAN's bands not in Fe₂VAl.", "Doping only moves the Fermi level in the static crystal's bands, which is crude at 10²¹ per cm³. Phonon drag and polarons are left out, and whether the crystal can be so doped or so heated isn't calculated."], "caution": "Some of these results are doubtful; see the notes after them.", "values": {"net_doping_per_cm3": [1e+18, 1e+19, 1e+20, 1e+21], "seebeck_coefficient_microvolt_per_K": {"300 K": [17, 16, -1, -26], "600 K": [8, 6, -18, -50], "900 K": [-12, -14, -34, -68]}, "seebeck_coefficient_with_scattering_by_density_of_states_microvolt_per_K": {"300 K": [-29, -29, -26, -19], "600 K": [-34, -34, -29, -21], "900 K": [-35, -35, -32, -22]}, "seebeck_coefficient_by_axis_microvolt_per_K": {"best conducting": {"300 K": [30, 29, 3, -27], "600 K": [22, 19, -16, -51], "900 K": [-6, -9, -38, -69]}, "second": {"300 K": [-2, -3, -4, -22], "600 K": [-9, -10, -17, -46], "900 K": [-19, -19, -26, -65]}, "third": {"300 K": [2, 2, -8, -23], "600 K": [-9, -11, -23, -48], "900 K": [-22, -23, -36, -69]}}, "conductivity_over_relaxation_time_1e18_per_ohm_m_s": {"300 K": [21, 21, 20, 75], "600 K": [24, 24, 24, 74], "900 K": [28, 28, 29, 72]}, "conductivity_over_relaxation_time_by_axis_1e18_per_ohm_m_s": {"best conducting": {"300 K": [36, 35, 31, 150], "600 K": [39, 39, 38, 140], "900 K": [47, 47, 48, 140]}, "second": {"300 K": [14, 14, 15, 44], "600 K": [17, 17, 17, 45], "900 K": [20, 20, 21, 44]}, "third": {"300 K": [14, 14, 14, 35], "600 K": [15, 15, 15, 36], "900 K": [16, 16, 17, 37]}}, "undoped_seebeck_coefficient_microvolt_per_K": {"300 K": 17, "600 K": 8, "900 K": -12}, "undoped_seebeck_coefficient_with_scattering_by_density_of_states_microvolt_per_K": {"300 K": -29, "600 K": -34, "900 K": -36}, "undoped_seebeck_coefficient_by_axis_microvolt_per_K": {"best conducting": {"300 K": 30, "600 K": 22, "900 K": -6}, "second": {"300 K": -2, "600 K": -9, "900 K": -18}, "third": {"300 K": 2, "600 K": -9, "900 K": -22}}, "undoped_conductivity_over_relaxation_time_1e18_per_ohm_m_s": {"300 K": 21, "600 K": 24, "900 K": 28}, "undoped_conductivity_over_relaxation_time_by_axis_1e18_per_ohm_m_s": {"best conducting": {"300 K": 36, "600 K": 39, "900 K": 47}, "second": {"300 K": 14, "600 K": 17, "900 K": 20}, "third": {"300 K": 14, "600 K": 15, "900 K": 16}}, "undoped_carriers_of_each_sign_per_cm3": {"300 K": 9e+19, "600 K": 1.2e+20, "900 K": 1.7e+20}, "fermi_level_above_the_conduction_band_bottom_eV": {"300 K": [0.24, 0.25, 0.29, 0.6], "600 K": [0.26, 0.26, 0.3, 0.6], "900 K": [0.27, 0.28, 0.31, 0.58]}, "conductivity_mass_in_electron_masses": {"300 K": [0.22, 0.23, 0.24, 0.37], "600 K": [0.25, 0.25, 0.26, 0.38], "900 K": [0.28, 0.28, 0.29, 0.39]}, "seebeck_mass_in_electron_masses": {"300 K": [0.32, 0.32, 0.36, 0.85], "600 K": [0.4, 0.41, 0.46, 0.84], "900 K": [0.51, 0.52, 0.56, 0.82]}, "highest_power_factor_over_relaxation_time_1e10_W_per_m_K2_s": {"300 K": 6.9, "600 K": 21, "900 K": 34}, "doping_at_that_power_factor_per_cm3": {"300 K": 5e+20, "600 K": 7e+20, "900 K": 8e+20}, "seebeck_coefficient_at_that_power_factor_microvolt_per_K": {"300 K": -39, "600 K": -62, "900 K": -74}, "overlap_of_these_bands_eV": 0.36}, "structure": {"cell": {"a": 7.02, "b": 12.305, "c": 6.979, "beta": 107.91}, "sites": [["Ag", "4a", 0, 0.0816, 0], ["Ge", "4a", 0.0047, 0.2552, 0.5014], ["Ge", "4a", 0.4807, 0.0839, 0.4984], ["As", "4a", 0.1179, 0.422, 0.3728], ["As", "4a", 0.1223, 0.0931, 0.3806], ["As", "4a", 0.1274, 0.2554, 0.8802]], "relaxed_in": "r²SCAN", "starting_structure": "a calculated one from the Alexandria database"}, "ground_state": {"method": "r²SCAN", "program": "dft", "energy_above_hull_meV_per_atom": 73, "magnetic_order": "none"}, "notes_on_the_results": {"notes": ["The undoped crystal's own electrons and holes change the coefficient by 10 μV/K or more up to 10²⁰ per cm³ at 300 K, up to 10²⁰ at 600 K and up to 10²⁰ at 900 K, and the second set's often at heavier doping and lower temperature too. Those values, of which some even have their sign reversed, hang on the overlap, and on giving electrons and holes the same relaxation time. r²SCAN can close a real gap. HSE06 gives these bands no gap.", "The bands have an overlap of 0.36 eV, against an overlap of 0.33 eV without spin–orbit coupling. A narrow gap or an overlap can change much with the method, and these results with it.", "Within 0.3 eV of their bottom, the conduction bands have minima at a point near k = (0.32, 0.98, −0.3) (2 valleys). Here k is in the reciprocal axes of the conventional cell. Valleys with a barrier of under 15 meV between them count as one.", "If the real crystal has a gap, even HSE06 may leave it too narrow or closed, since the structure was relaxed without one, which can move the bonds that set it.", "The undoped values hang on the overlap, and the coefficient above all on the assumption that electrons and holes have the same relaxation time. At 300 and 600 K the two sets disagree even in its sign, so the bands alone don't settle it.", "The highest power factor is sought among the dopings of 10¹⁷ to 10²¹ per cm³ that give the coefficient the carriers' own sign, and leave the Fermi level within 0.5 eV of the overlap. At 300, 600 and 900 K its coefficient is under 100 μV/K in size, so the carriers' own conduction of heat would leave a poor thermoelectric."]}, "run_times": {"this_property": ["r²SCAN+SOC single point with band energies, 7 runs (12 atoms, 192 k-points): from 74 s (bands at 46 k-points) to 2.1 min (bands at 131 k-points) on 16 vCPUs (AMD EPYC), summing to 13 min.", "BoltzTraP2, band interpolation and Boltzmann transport (12 atoms, 18 bands, 780 irreducible k-points): 38 s on 4 vCPUs (AMD EPYC).", "BoltzTraP2, band interpolation and search for valleys (12 atoms, 18 bands, 780 irreducible k-points): 26 s on 4 vCPUs (AMD EPYC).", "Together these used 3.6 vCPU-hours."]}}